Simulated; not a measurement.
{"formula": "Nb2GaC", "space_group": "P6_3/mmc", "property": "Bader charges", "method": {"name": "r²SCAN, with Bader's analysis of the density", "program": "our DFT code", "known_error": "In our tests on over 100 crystals, our DFT code's and VASP's mean charges of an element differed by 0.01 e in the median, and by about 0.3 e at most, in perchlorates, where our DFT code's match a calculation with all the electrons."}, "notes": ["A Bader charge is not an oxidation state: in a salt it's usually smaller, and in an alloy it also counts how the atoms share the space.", "Our own script averages the atoms' charges, and gives any maximum of the density on a bond between two like atoms of a non-metal or metalloid to those atoms.", "Electrons between the atoms, as in an electride, count as an atom's unless the density has a maximum there."], "structure": {"cell": {"a": 3.139, "c": 13.551}, "sites": [["Nb", "4f", "1/3", "2/3", 0.59], ["Ga", "2c", "1/3", "2/3", 0.25], ["C", "2a", 0, 0, 0]], "relaxed_in": "r²SCAN", "starting_structure": "a calculated one from the Materials Project"}, "values": {"mean_charges_e": {"Nb": 1.28, "Ga": -0.69, "C": -1.87}, "mean_basin_volumes_Å3": {"Nb": 13.7, "Ga": 19.3, "C": 11.1}}, "ground_state": {"method": "r²SCAN", "program": "our DFT code", "energy_above_hull_meV_per_atom": 0, "magnetic_order": "none"}, "run_times": {"this_property": ["Our DFT code, r²SCAN single point with Bader charges (8 atoms, 1,024 k-points): 10 s on 4 vCPUs (AMD EPYC)."]}}